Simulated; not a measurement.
{"formula": "Ba3GeS5", "space_group": "Pnma", "property": "formation and cohesive energy", "units": {"formation energy": "eV per atom", "cohesive energy": "eV per atom"}, "notes": ["The measured volume is a single paper's, mostly at room temperature, and other papers' can differ from it by 1 or 2%.", "These energies are for 0 K, without zero-point motion, and without spin–orbit coupling unless their method names it.", "The starting structure is a measured one from the Crystallography Open Database, with 36 atoms in the primitive cell.", "A method without structure_from relaxed the crystal itself. Its time sums all of its runs on this crystal, with any search of magnetic orders. A method with structure_from starts from that ground state, whose runs its time leaves out, and so does one with relaxed_again_from, which then relaxes the crystal by its own method. Runs on elements and free atoms, which many crystals share, are mostly left out too. Machines differ, so like runs' times can differ severalfold. K-points are counted before symmetry."], "calculated": {"the local density approximation": [{"method": "LDA", "program": "our DFT code", "notes": ["Its PAW files were made for PBE, and in tests two programs' LDA formation energies typically differed by 0.01 eV per atom, and by 0.02 in oxides."], "values": {"formation energy": -1.702}, "volume_above_measured_percent": -6.4, "vCPU_hours": 0.37, "longest_run": "Our DFT code, LDA single point (36 atoms, 12 k-points, spin-polarised): 36 s on 4 vCPUs (AMD EPYC)"}], "GGAs": [{"method": "BLYP", "program": "our DFT code", "values": {"formation energy": -1.664}, "volume_above_measured_percent": 10.6, "vCPU_hours": 0.51, "longest_run": "Our DFT code, BLYP single point with band energies (36 atoms, 12 k-points, bands at 48 k-points): 43 s on 16 vCPUs (Intel Xeon)"}, {"method": "PBE", "program": "VASP 6.6.1", "values": {"formation energy": -1.615}, "volume_above_measured_percent": 3.1}, {"method": "PBE", "program": "our DFT code", "values": {"formation energy": -1.621}, "volume_above_measured_percent": 3.1, "vCPU_hours": 0.4, "longest_run": "Our DFT code, PBE single point (36 atoms, 12 k-points, spin-polarised): 33 s on 4 vCPUs (AMD EPYC)"}, {"method": "PBEsol", "program": "our DFT code", "values": {"formation energy": -1.66}, "volume_above_measured_percent": -3.0, "vCPU_hours": 0.32, "longest_run": "Our DFT code, PBEsol single point (36 atoms, 12 k-points, spin-polarised): 37 s on 4 vCPUs (AMD EPYC)"}, {"method": "PBEsol", "program": "VASP 6.6.1", "values": {"formation energy": -1.656}, "volume_above_measured_percent": -3.0}, {"method": "revPBE", "program": "our DFT code", "values": {"formation energy": -1.559}, "volume_above_measured_percent": 7.3, "vCPU_hours": 0.4, "longest_run": "Our DFT code, revPBE single point (36 atoms, 12 k-points, spin-polarised): 38 s on 4 vCPUs (AMD EPYC)"}, {"method": "RPBE", "program": "our DFT code", "values": {"formation energy": -1.552}, "volume_above_measured_percent": 9.0, "vCPU_hours": 0.38, "longest_run": "Our DFT code, RPBE single point (36 atoms, 12 k-points, spin-polarised): 38 s on 4 vCPUs (AMD EPYC)"}], "GGAs with dispersion forces": [{"method": "BEEF-vdW", "program": "VASP 6.6.1", "values": {"formation energy": -1.695}, "volume_above_measured_percent": 5.0}, {"method": "optB86b-vdW", "program": "VASP 6.6.1", "values": {"formation energy": -1.739}, "volume_above_measured_percent": -1.0}, {"method": "optB88-vdW", "program": "VASP 6.6.1", "values": {"formation energy": -1.774}, "volume_above_measured_percent": 0.7}, {"method": "PBE+D3", "program": "our DFT code", "values": {"formation energy": -1.709}, "volume_above_measured_percent": -1.5, "vCPU_hours": 0.34, "longest_run": "Our DFT code, PBE+D3 single point (36 atoms, 12 k-points, spin-polarised): 35 s on 4 vCPUs (AMD EPYC)"}, {"method": "rev-vdW-DF2", "program": "VASP 6.6.1", "values": {"formation energy": -1.726}, "volume_above_measured_percent": -0.7}, {"method": "revPBE+D3", "program": "our DFT code", "values": {"formation energy": -1.732}, "volume_above_measured_percent": -1.9, "vCPU_hours": 0.39, "longest_run": "Our DFT code, revPBE+D3 single point (36 atoms, 12 k-points, spin-polarised): 38 s on 4 vCPUs (AMD EPYC)"}, {"method": "rVV10", "program": "VASP 6.6.1", "values": {"formation energy": -1.71}, "volume_above_measured_percent": 2.4}, {"method": "vdW-DF-cx", "program": "VASP 6.6.1", "values": {"formation energy": -1.73}, "volume_above_measured_percent": -2.6}, {"method": "vdW-DF2", "program": "VASP 6.6.1", "values": {"formation energy": -1.778}, "volume_above_measured_percent": 9.6}, {"method": "vdW-DF3-opt2", "program": "VASP 6.6.1", "values": {"formation energy": -1.729}, "volume_above_measured_percent": -1.4}], "meta-GGAs": [{"method": "LAK", "program": "VASP 6.6.1", "values": {"formation energy": -1.871}, "volume_above_measured_percent": 5.2}, {"method": "MS2", "program": "VASP 6.6.1", "values": {"formation energy": -1.79}, "volume_above_measured_percent": 0.8}, {"method": "revTPSS", "program": "VASP 6.6.1", "notes": ["In our tests this functional took one or more elements, which it isn't run on, to energies that seem too low by over 0.1 eV per atom. A compound could do the same."], "values": {"formation energy": -1.728}, "volume_above_measured_percent": 0.4}, {"method": "r²SCAN", "program": "our DFT code", "values": {"formation energy": -1.875, "cohesive energy": 4.63}, "volume_above_measured_percent": 1.8, "vCPU_hours": 0.62, "longest_run": "Our DFT code, r²SCAN single point (36 atoms, 54 k-points): 1.8 min on 4 vCPUs (AMD EPYC 7R43)"}, {"method": "r²SCAN", "program": "VASP 6.6.1", "values": {"formation energy": -1.875, "cohesive energy": 4.61}, "volume_above_measured_percent": 1.9}, {"method": "r²SCAN", "program": "ABINIT 10.8.3", "values": {"formation energy": -1.853}, "volume_above_measured_percent": 3.0}, {"method": "r²SCAN+D3", "program": "our DFT code", "values": {"formation energy": -1.908}, "volume_above_measured_percent": -0.2, "vCPU_hours": 0.44, "longest_run": "Our DFT code, r²SCAN+D3 single point with band energies (36 atoms, 12 k-points, bands at 48 k-points): 26 s on 16 vCPUs (AMD EPYC)"}, {"method": "r²SCAN+D4", "program": "our DFT code", "values": {"formation energy": -1.889}, "volume_above_measured_percent": 0.5, "vCPU_hours": 0.44, "longest_run": "Our DFT code, r²SCAN+D4 single point with band energies (36 atoms, 12 k-points, bands at 48 k-points): 26 s on 16 vCPUs (AMD EPYC)"}, {"method": "r²SCAN+rVV10", "program": "our DFT code", "values": {"formation energy": -1.904, "cohesive energy": 4.81}, "volume_above_measured_percent": -0.3, "vCPU_hours": 0.35, "H100_GPU_hours": 0.00092, "longest_run": "Our DFT code, r²SCAN+rVV10 relaxation (36 atoms, 12 k-points, 6 steps): 47 s on 4 vCPUs (Intel Xeon Gold 6455B)"}, {"method": "r²SCAN-L", "program": "VASP 6.6.1", "notes": ["In our tests this functional took one or more elements, which it isn't run on, to energies that seem too low by over 0.1 eV per atom. A compound could do the same."], "values": {"formation energy": -1.812}, "volume_above_measured_percent": 0.9}, {"method": "SCAN", "program": "VASP 6.6.1", "values": {"formation energy": -1.875}, "volume_above_measured_percent": 1.3}], "hybrid functionals": [{"method": "B3LYP", "program": "our DFT code", "values": {"formation energy": -1.827}, "volume_above_measured_percent": 7.7, "vCPU_hours": 2.0, "longest_run": "Our DFT code, r²SCAN single point (36 atoms, 54 k-points): 1.8 min on 4 vCPUs (AMD EPYC 7R43)"}, {"method": "HSE06", "program": "our DFT code", "values": {"formation energy": -1.777}, "volume_above_measured_percent": 1.7, "vCPU_hours": 2.1, "longest_run": "Our DFT code, HSE06 relaxation (36 atoms, 8 k-points, 5 steps): 2.0 min on 32 vCPUs (Intel Xeon)"}, {"method": "HSE06", "program": "VASP 6.6.1", "values": {"formation energy": -1.769}, "volume_above_measured_percent": 1.6}, {"method": "HSE06+D3", "program": "our DFT code", "values": {"formation energy": -1.907}, "volume_above_measured_percent": -4.2, "vCPU_hours": 2.5, "longest_run": "Our DFT code, HSE06+D3 relaxation (36 atoms, 8 k-points, 7 steps): 2.6 min on 32 vCPUs (AMD EPYC)"}, {"method": "HSEsol", "program": "our DFT code", "values": {"formation energy": -1.815}, "volume_above_measured_percent": -2.5, "vCPU_hours": 10, "longest_run": "Our DFT code, HSEsol relaxation (36 atoms, 8 k-points, 8 steps): 16 min on 32 vCPUs (Intel Xeon)"}, {"method": "PBE0", "program": "our DFT code", "values": {"formation energy": -1.802}, "volume_above_measured_percent": 1.5, "vCPU_hours": 1.7, "longest_run": "Our DFT code, r²SCAN single point (36 atoms, 54 k-points): 1.8 min on 4 vCPUs (AMD EPYC 7R43)"}, {"method": "r²SCAN0", "program": "our DFT code", "values": {"formation energy": -1.959}, "volume_above_measured_percent": 1.2, "vCPU_hours": 1.6, "longest_run": "Our DFT code, r²SCAN single point (36 atoms, 54 k-points): 1.8 min on 4 vCPUs (AMD EPYC 7R43)"}, {"method": "r²SCANh", "program": "our DFT code", "values": {"formation energy": -1.911}, "volume_above_measured_percent": 1.6, "vCPU_hours": 2.2, "longest_run": "Our DFT code, r²SCANh relaxation (36 atoms, 8 k-points, 5 steps): 2.4 min on 32 vCPUs (Intel Xeon)"}]}, "without_a_value": [{"methods": ["AM05 in VASP"], "why": "It ran, and gave no value of this that we count. Its report says: Elemental S couldn't be calculated in AM05, so there is no formation energy."}, {"methods": ["OFR2 in VASP"], "why": "Our set-up doesn't run it."}]}